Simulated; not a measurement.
{"formula": "TlFe3Te3", "space_group": "P2_1/m", "property": "band gap", "method": {"name": "HSE06, without phonons or spin–orbit coupling", "program": "dft", "known_error": "In our tests HSE06 left no gap in two magnets that are measured to have one of about 1 eV or more."}, "notes": ["The calculation keeps the crystal's symmetry, so it could miss a gap that needs orbitals or charges to order, or atoms to pair.", "The remaining notes are on the crystal's structure and ground state.", "r²SCAN can give a metal moments that are too large, or that the real one lacks, and can choose the wrong order.", "r²SCAN puts the magnetic metals Cr, Fe and Co too low in energy beside many of their compounds, so this crystal's energy above the hull may be too high."], "caution": "The crystal's structure or ground state is in some doubt; see the notes after the results.", "values": {"band_gap_eV": 0.0}, "structure": {"cell": {"a": 9.522, "b": 4.287, "c": 9.547, "beta": 119.01}, "sites": [["Tl", "2e", 0.1663, 0.25, 0.3251], ["Fe", "2e", 0.3878, 0.25, 0.0166], ["Fe", "2e", 0.4639, 0.25, 0.8071], ["Fe", "2e", 0.6801, 0.25, 0.1701], ["Te", "2e", 0.1393, 0.25, 0.6809], ["Te", "2e", 0.5503, 0.25, 0.3683], ["Te", "2e", 0.7861, 0.25, 0.9568]], "relaxed_in": "r²SCAN", "starting_structure": "a measured one from the Crystallography Open Database"}, "ground_state": {"method": "r²SCAN", "program": "dft", "energy_above_hull_meV_per_atom": 46, "band_gap_eV": 0.0, "band_gap_with_spin_orbit_eV": 0.0, "magnetic_order": "ferromagnetic"}, "notes_on_the_results": {"notes": ["Neither spin has a gap at the Fermi level in HSE06.", "The remaining notes are on the crystal's structure and ground state.", "Its volume ends 7% larger than in the measured structure from which it began, which is beyond the usual error.", "The crystal's relaxation began in space group P6_3/m with 14 atoms in the primitive cell, and didn't keep that symmetry."]}, "run_times": {"this_property": ["HSE06 single point with band energies, 2 runs (14 atoms, 63 k-points, bands at 13 k-points, spin-polarised): 3.0 to 4.8 min each on 32 vCPUs (AMD EPYC).", "PBEsol+U single point, 4 runs (14 atoms, 12 k-points, spin-polarised): 16 to 28 s each on 4 vCPUs (AMD EPYC), summing to 84 s.", "PBEsol+U search for the lowest filling of the orbitals (14 atoms, 12 k-points, spin-polarised, light settings): 2.4 min on 4 vCPUs (AMD EPYC).", "Together these used 4.4 vCPU-hours."]}}